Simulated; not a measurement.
{"formula": "TmCdInCl6", "space_group": "P-31c", "property": "effective masses", "method": {"name": "r²SCAN+rVV10 without spin–orbit coupling or phonons, as the bare bands' conductivity masses, averaged over each edge's carriers at 300 K", "program": "Our DFT code and BoltzTraP2 26.3.1", "known_error": "We have no test with 4f electrons in the core, and in our tests against HSE06 with spin–orbit coupling, r²SCAN's mean masses were 8% off for the electrons of 12 semiconductors and 13% off for the holes of nine, which were mostly too light."}, "notes": ["A carrier's mass is the harmonic mean over directions.", "The distance to the next band is the least at one k-point, among the states within 0.1 eV of the edge.", "Spin–orbit coupling on its heavy atoms can change the masses markedly.", "Real 4f levels, which are left out, can lie within the gap, and then take the place of a band edge.", "The remaining notes are on the crystal's structure and ground state.", "Tm is calculated as trivalent, with its 4f electrons held in the core, so their moment and levels are left out. Its PAW file is pslibrary's, regenerated with an added f projector that was set by agreement with VASP.", "Tm's empty 4f level may really lie below the conduction band, and narrow the gap.", "The gap in r²SCAN+rVV10 is usually too narrow, unless a real 4f level lies inside it."], "structure": {"cell": {"a": 6.803, "c": 13.283}, "sites": [["Tm", "2c", "1/3", "2/3", 0.25], ["Cd", "2d", "2/3", "1/3", 0.25], ["In", "2b", 0, 0, 0], ["Cl", "12i", 0.0036, 0.3766, 0.1368]], "relaxed_in": "r²SCAN+rVV10", "starting_structure": "a calculated one from the Alexandria database"}, "values": {"electron_mass_mₑ": 0.71, "electron_masses_by_direction_mₑ": {"in the ab plane": 0.59, "along c": 1.2}, "electron_density_of_states_mass_mₑ": 0.7, "effective_density_of_conduction_states_at_300_K_per_cm3": 1.5e+19, "conduction_bottom_at": "Γ", "distance_to_the_next_conduction_band_eV": 0.16, "hole_mass_mₑ": 1.3, "hole_masses_by_direction_mₑ": {"in the ab plane": 1.8, "along c": 0.77}, "hole_density_of_states_mass_mₑ": 1.9, "effective_density_of_valence_states_at_300_K_per_cm3": 6.6e+19, "valence_top_at": "Γ", "distance_to_the_next_valence_band_eV": 0.36}, "ground_state": {"method": "r²SCAN+rVV10", "program": "our DFT code", "energy_above_hull_meV_per_atom": 29, "magnetic_order_without_4f_moments": "none"}, "run_times": {"this_property": ["Our DFT code, r²SCAN+rVV10 single point with band energies, 5 runs (18 atoms, 32 k-points): from 13 s (bands at 24 k-points) to 67 s (bands at 320 k-points) on 16 vCPUs (Intel Xeon), summing to 3.3 min.", "BoltzTraP2, band interpolation and Boltzmann transport (18 atoms, 4 bands, 219 irreducible k-points): 3 s on 4 vCPUs (AMD EPYC).", "Together these used 53 vCPU-minutes."]}}